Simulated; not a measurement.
{"formula": "Ca3Ga2Si2", "space_group": "Immm", "property": "Bader charges", "method": {"name": "r²SCAN, with Bader's analysis of the density", "program": "our DFT code", "known_error": "In our tests on over 100 crystals, our DFT code's and VASP's mean charges of an element differed by 0.01 e in the median, and by about 0.3 e at most, in perchlorates, where our DFT code's match a calculation with all the electrons."}, "notes": ["A Bader charge is not an oxidation state: in a salt it's usually smaller, and in an alloy it also counts how the atoms share the space.", "Our own script averages the atoms' charges, and gives any maximum of the density on a bond between two like atoms of a non-metal or metalloid to those atoms.", "Electrons between the atoms, as in an electride, count as an atom's unless the density has a maximum there."], "values": {"mean_charges_e": {"Ca": 1.37, "Ga": -0.64, "Si": -1.42}, "mean_basin_volumes_Å3": {"Ca": 15.2, "Ga": 24.5, "Si": 35.0}}, "structure": {"cell": {"a": 4.037, "b": 4.496, "c": 18.151}, "sites": [["Ca", "2a", 0, 0, 0], ["Ca", "4j", 0.5, 0, 0.1845], ["Ga", "4i", 0, 0, 0.4335], ["Si", "4j", 0.5, 0, 0.3578]], "relaxed_in": "r²SCAN", "starting_structure": "a calculated one, made by putting other elements into a structure from the Materials Project or the Crystallography Open Database and relaxing it with the learned potential PET-OMat"}, "ground_state": {"method": "r²SCAN", "program": "our DFT code", "energy_above_hull_meV_per_atom": 0, "magnetic_order": "none"}, "run_times": {"this_property": ["Our DFT code, r²SCAN single point with Bader charges (7 atoms, 512 k-points): 16 s on 4 vCPUs (AMD EPYC)."]}}